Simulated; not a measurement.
{"film": "Mo5Si3", "face": "Mo₅Si₃(110)", "precursor": "MoF5", "co_reactants": ["SiH2I2"], "about": "A calculated cycle of thermal atomic layer deposition (ALD), in growth on one face of the film itself, so it says nothing of nucleation on another material. Its values are calculated, and use a measurement only where they say so. The precursor and the process may never have been tried, and volatility wasn't calculated. * marks an adsorbed species, (g) a gas and (s) a solid. Formulas show which atoms are joined, and no multiple bonds.", "caveat": "In rev-vdW-DF2's tests of this slab with Cl, CO and an adatom, a finer k-mesh than the energies' moved an energy of adsorption by up to 0.01 eV (0.7%), a wider cell (where the site was the same) by 0.010 eV (0.5%), and more held layers by 0.11 eV (5.8%), where the percentages are of those energies' mean size.", "series": ["Thermal ALD on Mo₅Si₃(110) with SiH2I2, in which the metal's precursor changes", "Thermal ALD on Mo₅Si₃(110) from MoF5, in which the co-reactant changes", "Thermal ALD from MoF5 and SiH2I2, in which the film or its face changes"], "conditions": "MoF5 at 10 Pa for 2 s, then SiH2I2 at 100 Pa for 10 s, each followed by 5 s in vacuum. Single MoF5 units are in equilibrium with larger molecules, which are taken to land as such units with no barrier.", "method": {"slab": "The slab was cut from the crystal at rev-vdW-DF2's lattice (a = 9.661, c = 4.905 Å), and is 6.8 Å thick, with its lowest 39% of atoms held and Si outermost. In rev-vdW-DF2 it had the lowest surface energy of 18 endings of 3 low-index faces that aren't polar, each in its smallest cell, at chemical potentials midway between those of the film's equilibria with its two neighbouring solids.", "dft": "Plane-wave PAW DFT in our DFT code. Each adsorbed fragment and each step was calculated alone on a slab about 11 to 14 Å wide. Learned potentials proposed poses and paths, and rev-vdW-DF2 gave the structures and the adsorbates' harmonic vibrations. r²SCAN+rVV10, optB88-vdW and RPBE are single points on those. optB88-vdW is close kin to rev-vdW-DF2, so their agreement shows little. RPBE has no dispersion, and can leave a molecule unbound on those structures, which acts as a false barrier to its landing, so its kinetics means little for bulky precursors.", "network": "The steps were listed by rule: the loss of each ligand, the scissions of small fragments, chosen transfers of H and of ligands, and the ways to volatile products. A step outside that list may be faster. A metal complex or silane that any of our cycles doses is taken only in the pose in which it lands, even where a step makes it on the face. Some have a form that is lower by 0.2 to about 2 eV, so such a step can be far too slow.", "rates": "Harmonic transition-state theory, on the adsorbates' own modes less a saddle's lowest, with those under 50 cm⁻¹ raised to that, and ideal gases with their full entropy. There's no tunnelling, and equivalent paths count once. Diffusion and a molecule's landing in its adsorbed state are assumed to have no barrier. An atom joins or leaves a solid, with no barrier, as a bare adatom. On a flat face a lone one usually lies well above the solid, so the last ligand may leave more easily at a real step or island. A metal atom can also do so with one of the face's O, as at a kink, and in a further run with one halogen. Either can give etching, which may or may not be real. Where DFT's layers of a compound film's own elements, or of Al or Zn, gather into islands, atoms also pass straight between those and the solids, which can speed etching as well as growth, though a step's values are a lone adatom's. Other atoms first have to leave theirs.", "simulation": "Our own mean-field rate equations, with 15 sites a nm² and nothing fitted to measurements, ran from the clean face for up to 100 cycles. Residues can go on building up for thousands, so even a growth that isn't marked as still changing may later fall, or stop. By-products never return, one with a metal, Si or B but no C or H leaves no faster than its vapour pressure in that functional allows (where it isn't also a reactant, and the calculated solids and 100 Pa of O2 can make it up; RPBE's is often many powers of ten above the others', and can give false etching), and the face keeps its structure. In a cycle, residues stay on top and block the face, and a solid that their chemical potentials favour is only noted. The precursor was also run by itself, on the steps that all its cycles on this face share, and once more with its metal's carbides, nitrides, oxides and phosphides free to grow and one atomic layer of the film within reach. Any carbon of its own can also become graphite, with no barrier, in a third such run, and in no other. In those three its own O, and its N except on a nitride, are crowded as its other fragments are. No other solid has a surface of its own, so the model can miss the growth of an oxide that ends a real window. The cycles ended sooner only where they repeated exactly, or were very slow to integrate. Any others are marked as still changing if their deposit varied by over 5% plus 0.005 atoms a nm² in the last 30, unless they swing. A swing's mean can depend on the time steps. The metal and each calculated compound of the film's two elements can grow, with no barrier to nucleation or to mixing, though a bare metal atom reaches a compound only through its pure solid, and one atomic layer of the earlier film can react in each cycle, or in the whole of a reactant's run by itself. Many windows rest on that depth. Si or B that nothing takes up stays adsorbed, so its dose limits itself by assumption. Bare foreign adatoms that are under 1e-20 a site name no solid, unless the face also holds islands of them, or bare carbon chains.", "crowding": "A fragment's binding weakens as in DFT's layers of it, or of one with the same two or more atoms other than H, and steeply beyond the densest, which a small cell can make too sharp for a large ligand. Any other, and NH3, is raised by the layer's spreading pressure times its van der Waals footprint, and if it's volatile by at most its binding. Any attraction in DFT's layers is left out, unless single atoms gather into islands. A gas with a calculated vapour pressure counts as volatile above 1e-4 Pa, a sharp switch that can itself start or stop the growth. Only this cycle's own layers lend their curves, so another cycle on this face may crowd the same fragment differently. A molecule that may lie on top of the layer takes almost no room, so one that evaporates slowly can pile up past a layer. A metal complex's saddle is raised as its reactants are, and any other by the mean of its two sides. There are no hydrogen bonds between unlike species, so NH3 and H2O are hindered too much. In 5678 of our rev-vdW-DF2 calculations of a fragment or a saddle in a layer of another, made after this rule was chosen, the mean rise was 0.52 eV, and 0.80 eV by this rule, whose mean error was 0.50 eV (77% of the rises' mean size). 40% of those layers were of O, CO, Cl or F, and 75% on pure metals. A full layer can jam, since a step's products need their whole size in it, which can give a false lack of growth. Growth can be very sensitive to those sizes: making one residue 7% smaller cut one cycle's a hundredfold, and giving fragments that differ only in H their own sizes, in place of one, moved some onsets by over 200 K, in several functionals alike. The model also assumes that H crowds only H, that bare metal atoms crowd only each other, that a co-reactant's own O, N, halogen, Si, B, Al or Zn species crowd only each other (but for O beside a halide or oxide precursor), and that all the rest crowd each other. In DFT's layers those groups do crowd each other. The assumption stands in for a real layer's defects and for reactions on top of it, so the groups' amounts can add up to more than a real face holds. One further run has a single group."}, "checks_against_measurements": ["This model missed our pass mark against published processes (70% of each outcome right, and temperatures within 50 K, better than guessing their median and 75% in order). So did an earlier version, whose cases guided its changes. It ran at its own doses, on flat faces, and is fitted to no case, but wasn't built blind to any. Growth counted, self-limited or not, at any temperature that the paper tried, unless one foreign solid stayed favoured. The figures are rev-vdW-DF2's. Its new cases are too few for a pass. Of 6 processes that grew the metal, it grew it in 3, but all of those are just old cases with one more dose. In 6 that grew an oxide or a nitride, it grew no metal, but nothing else either. For 7 precursors, its temperatures of decomposition were a mean 219 K from the published ones (42% of the absolute temperature; +162 K with its sign), or 120 K (23%; +40 K) if their carbon can become graphite, against 85 K for guessing their median. Many of the published ones are only upper bounds, and one is disputed. On the old cases, which are no test of the changes, it grew the metal in 19 of the 24 that did (RPBE in 4, and rev-vdW-DF2 in 2 if every adsorbate crowds every other), and wrongly in 3 of the 11 that didn't. It was off by 78 K (16%; +58 K) in 18 lowest reported temperatures of growth, against 47 K for guessing, and by 267 K (50%; +255 K) in 8 of decomposition, or 126 K (24%; +37 K) with graphite, against 86 K. Temperatures outside 50 to 650 °C count as those ends, and without graphite 9 of the 15 precursors didn't decompose below 650 °C. Most of the processes that grew the metal burn the ligands of Ru, Rh or Ir, and none confirms the model's growth from a chloride, or of a silicide or an aluminide.", "The model also missed our pass mark on published processes for Co, Cu, Ni, Pt, W and four nitrides, with no silicide or aluminide among them. They were listed beforehand, but the model was then changed after runs on closely related cycles, and a few weren't calculated. In rev-vdW-DF2 it grew the metal in 13 of 15 that did (7 if every adsorbate crowds every other, and 4 in RPBE), though two of those were only a Cu precursor's own decomposition. The count stayed at 13 until more of nitrogen's steps were added, which made it 14, but that came after these results had been seen, so the gain is no test. It grew the metal in just 2 of 12 more that had been set aside as poorer tests. It grew a conducting nitride in 2 of 10 that did, and only from 450 °C. Of 28 that gave an oxide, another nitride or nothing, it wrongly grew the conductor in 11 (4 with that crowding), and nothing in 14. With O₂ or O₃ as the only co-reactant, all 12 processes of Co, Cu, Ni and W really gave oxides, but it gave the metal in 7. It was off by a mean 122 K (23% of the absolute temperature; +89 K with its sign) in 11 lowest reported temperatures of growth, most of all on the nitrides, against 79 K for guessing their median. In 11 temperatures of decomposition, many only bounds and none on Cu or Ni, it was off by 264 K (51%; +264 K), or 135 K (26%; +84 K) with graphite, against 66 K. Those figures count as 650 °C the 2 that didn't grow below that, and the 7 that didn't decompose (1 with graphite).", "Against the tabulated enthalpies of 26 whole reactions of 12 precursors (halides, carbonyls and RuO₄), for each molecule of precursor, the mean absolute error was 1.57 eV (47% of the mean size) in rev-vdW-DF2, 1.59 (47%) in r²SCAN+rVV10, 1.94 (57%) in optB88-vdW and 1.76 (52%) in RPBE. Every one was too far uphill in every method, so the methods' spread doesn't show this error. VASP repeated three of them in all but RPBE, and was a further 0.05 to 0.36 eV uphill (2% to 13% of the error). In rev-vdW-DF2, 93 differences between them of over 0.3 eV (5.1 on average) were 15% off, and 95% had the right sign. So rev-vdW-DF2 missed our pass mark (0.5 eV and 15%). For 3 that burn two precursors' ligands, the mean absolute error was 5.53 eV (8.9% of the mean size) in rev-vdW-DF2, 4.46 (7.1%) in r²SCAN+rVV10, 5.67 (9.1%) in optB88-vdW and 4.88 (7.8%) in RPBE. So rev-vdW-DF2 missed our pass mark (the same).", "Against 15 barriers of small molecules on Ru, Rh, Ir and NiAl, derived from measurements (three are those of functionals that match molecular beams, one of them RPBE), the mean absolute error was 0.41 eV (46% of the mean size) in rev-vdW-DF2, 0.50 (55%) in r²SCAN+rVV10, 0.35 (39%) in optB88-vdW and 0.16 (18%) in RPBE. On average rev-vdW-DF2 put the 7 from the gas 0.56 eV (77%) too low, the 5 splittings on the surface 0.29 eV (31%) too low and the 3 recombinations 0.28 eV (22%) too high. In rev-vdW-DF2, 29 differences between them of over 0.2 eV (0.87 on average) were 58% off, and 86% had the right sign. So rev-vdW-DF2 missed our pass mark (0.2 eV and 25%, with differences under 50% off and 85% right in sign). RPBE met it. Trends between faces are barely tested. No measured case had a halogen, a precursor or a large ligand, or was on Mo or a silicide.", "Against 9 binding energies of H, O and small molecules on Ru, Rh and Ir, derived from measurements, the mean absolute error was 0.33 eV (29% of the mean size) in rev-vdW-DF2, 0.49 (43%) in r²SCAN+rVV10, 0.33 (29%) in optB88-vdW and 0.29 (25%) in RPBE. In rev-vdW-DF2, all of them were too strong. RPBE's error is mostly that of NH₃ and two alkanes, which it binds too weakly or not at all. In rev-vdW-DF2, 7 differences between them of over 0.2 eV (0.61 on average) were 25% off, and 100% had the right sign. So rev-vdW-DF2 missed our pass mark (0.2 eV and 25%, with differences under 50% off and 85% right in sign). Trends between faces are barely tested. No measured case had a halogen, a precursor or a large ligand, or was on Mo or a compound."], "this_network": {"fragments": 50, "steps": {"with a saddle": 61, "with no saddle on their lowest proposed path": 2, "with an estimated top": 5, "dropped, since a fragment of theirs falls apart by itself": 2}, "layers": 8}, "how_steps_are_given": "Each functional's list is the reaction energy and the barrier (electronic, in eV), and log10 of the rate constant per second at 200, 300 and 400 °C. All are for the bare face, and count from reactants that lie apart, so crowding changes them. A rate is the constant times each reactant's coverage, and a landing's is for one site at its dose's pressure. The bonds and the prefactor are rev-vdW-DF2's, and the prefactor goes with the electronic barrier at 300 °C. The lists of fastest steps rank only scissions, chosen transfers and desorption, and not additions or most other reverse steps, which may be faster.", "cycle": {"simulation": "rev-vdW-DF2's at 300 °C", "outcome": "self-limited growth, off the film's composition; a dose converts or removes nearly all of the main solid within reach, so the amounts may depend on that assumed depth", "its last cycle's balance for each Mo atom, to two figures, without traces but with side reactions, which an endless supply of gas can make huge": "100 MoF5(g) + 9500 SiH2I2(g) → MoSi2(s) + 2.5 MoF6(g) + 97 MoF4(g) + 22 SiF4(g) + 29 SiI4(g) + 1.2 SiHF3(g) + 0.77 SiHI3(g) + 0.73 SiH2F2(g) + 3.8 SiF2(g) + 9400 SiI2(g) + 0.065 SiH3I(g) + 9400 H2(g) + 0.27 I2(g)", "doubt": "For its gases to leave at 300 °C, the model's crowding has to weaken their binding: I2's by at least 2.0 eV. On a real face they may stay, or react in another way.", "route": "One closed route along that cycle's net flows, for one unit of MoSi2. Others run beside it, so its net reaction needn't be the balance.", "net": {"reaction": "MoF5(g) + 13/2 SiH2I2(g) → MoSi2(s) + 5/4 SiF4(g) + 13/4 SiI4(g) + 13/2 H2(g)", "electronic energy, and free energy at 200, 300 and 400 °C with each gas at 1 bar, in eV": {"rev-vdW-DF2": [-7.61, -8.59, -8.76, -8.94], "r²SCAN+rVV10": [-7.74, -8.72, -8.89, -9.07], "optB88-vdW": [-7.06, -8.04, -8.21, -8.39], "RPBE": [-6.09, -7.07, -7.24, -7.42]}, "agreement": "The functionals agree on the sign at 300 °C, where they differ by up to 1.65 eV, or 20% of its mean size.", "by_other_methods": {"about": "Enthalpy at 298 K, partly from measurement. The gases and the solid's free atoms are in each method, in Gaussians, with rev-vdW-DF2's vibrations. The atoms condense by their elements' measured enthalpies of sublimation (CRC Handbook, 2000), and a compound forms from its elements in rev-vdW-DF2. It has no spin–orbit coupling, whose lowering of a heavy atom would put deposition further downhill. No rate or simulation uses it. Against the tabulated enthalpies of 12 reductions of gaseous halides and oxides by H₂, the mean absolute error was 0.46 eV (20% of the mean size) in ωB97M-V, 0.55 (23%) in ωB97M(2) and 0.35 (15%) in CCSD(T). So ωB97M-V missed our pass mark (0.5 eV and 15%). On the 26 reactions by which the slabs' methods were checked, the mean absolute error was 0.72 eV (21% of the mean size) in ωB97M-V, 0.85 (25%) in ωB97M(2) and 0.32 (9.4%) in CCSD(T). On the 3 that burn ligands, the mean absolute error was 1.68 eV (2.7% of the mean size) in ωB97M-V, 1.68 (2.7%) in ωB97M(2) and 0.32 (2.1%) in CCSD(T) (on the 1 that gave a value). No scored case had Rh or Ir.", "enthalpy_at_25_°C_eV": {"CCSD(T)": -9.85, "ωB97M-V": -8.86, "ωB97M(2)": -8.83}}}, "doses": [{"dose": "MoF5", "sum": "MoF5(g) + 5/4 Si* → Mo(s) + 5/4 SiF4(g)", "steps": [{"step": "MoF5(g) → MoF5*", "rev-vdW-DF2": [-2.6, 0.0, 3.8, 3.7, 3.7], "r²SCAN+rVV10": [-2.86, 0.0, 3.6, 3.7, 3.7], "optB88-vdW": [-2.7, 0.0, 3.8, 3.7, 3.7], "RPBE": [-1.17, 0.0, 3.8, 3.7, 3.7]}, {"step": "MoF5* → MoF4* + F*", "rev-vdW-DF2": [-0.16, 0.04, 12.3, 12.4, 12.4], "r²SCAN+rVV10": [-0.06, 0.06, 12.1, 12.2, 12.3], "optB88-vdW": [-0.16, 0.04, 12.3, 12.4, 12.4], "RPBE": [-0.35, 0.0, 12.8, 12.8, 12.8], "bonds_at_the_saddle": "Mo–F 2.65 Å", "log10_prefactor": 12.7}, {"step": "MoF4* → MoF3* + F*", "note": "In DFT further bonds parted beyond its top.", "rev-vdW-DF2": [-0.81, 0.2, 10.4, 10.7, 11.0], "r²SCAN+rVV10": [-0.93, 0.06, 11.9, 12.0, 12.0], "optB88-vdW": [-0.73, 0.26, 9.8, 10.2, 10.6], "RPBE": [-0.84, 0.2, 10.4, 10.7, 11.0], "bonds_at_the_saddle": "Mo–F 2.32 Å", "log10_prefactor": 12.5}, {"step": "MoF3* → MoF2* + F*", "rev-vdW-DF2": [-0.34, 0.21, 10.9, 11.3, 11.6], "r²SCAN+rVV10": [-0.32, 0.19, 11.1, 11.4, 11.7], "optB88-vdW": [-0.32, 0.19, 11.1, 11.4, 11.7], "RPBE": [-0.53, 0.17, 11.3, 11.6, 11.8], "bonds_at_the_saddle": "Mo–F 2.38 Å", "log10_prefactor": 13.1}, {"step": "MoF2* → MoF* + F*", "note": "Its lowest proposed path had no saddle. Any further barrier is the height of a pose on that path over the lowest one.", "rev-vdW-DF2": [-0.46, 0.04, 12.3, 12.4, 12.4], "r²SCAN+rVV10": [-0.46, 0.03, 12.3, 12.4, 12.4], "optB88-vdW": [-0.43, 0.05, 12.2, 12.3, 12.3], "RPBE": [-0.61, 0.03, 12.4, 12.4, 12.5], "log10_prefactor": 12.7}, {"step": "MoF* → Mo* + F*", "rev-vdW-DF2": [0.84, 1.42, -2.7, -0.1, 1.8], "r²SCAN+rVV10": [0.84, 1.46, -3.2, -0.4, 1.5], "optB88-vdW": [0.85, 1.41, -2.6, 0.0, 1.8], "RPBE": [0.9, 1.64, -5.0, -2.0, 0.1], "bonds_at_the_saddle": "Mo–F 4.12 Å", "log10_prefactor": 12.4}, {"step": "Si* + F* → SiF*", "times": "5/4", "rev-vdW-DF2": [-0.5, 0.59, 6.4, 7.5, 8.2], "r²SCAN+rVV10": [-0.5, 0.8, 4.2, 5.7, 6.7], "optB88-vdW": [-0.55, 0.52, 7.2, 8.1, 8.8], "RPBE": [-0.45, 0.83, 3.8, 5.4, 6.5], "bonds_at_the_saddle": "F–Si 2.04 Å", "log10_prefactor": 12.7}, {"step": "SiF* + F* → SiF2*", "times": "5/4", "rev-vdW-DF2": [-0.5, 0.43, 7.5, 8.3, 8.9], "r²SCAN+rVV10": [-0.52, 0.51, 6.7, 7.7, 8.3], "optB88-vdW": [-0.54, 0.41, 7.7, 8.5, 9.0], "RPBE": [-0.5, 0.54, 6.4, 7.4, 8.1], "bonds_at_the_saddle": "Si–F 2.67 Å", "log10_prefactor": 12.1}, {"step": "SiF2* + F* → SiF3*", "times": "5/4", "rev-vdW-DF2": [-0.21, 0.36, 8.6, 9.3, 9.8], "r²SCAN+rVV10": [-0.3, 0.35, 8.7, 9.4, 9.8], "optB88-vdW": [-0.24, 0.38, 8.5, 9.2, 9.6], "RPBE": [-0.12, 0.39, 8.3, 9.0, 9.5], "bonds_at_the_saddle": "F–Si 2.16 Å", "log10_prefactor": 12.5}, {"step": "SiF3* + F* → SiF4*", "times": "5/4", "rev-vdW-DF2": [0.46, 1.28, -1.2, 1.2, 2.9], "r²SCAN+rVV10": [0.44, 1.29, -1.2, 1.2, 2.9], "optB88-vdW": [0.44, 1.28, -1.1, 1.3, 3.0], "RPBE": [0.09, 1.17, 0.1, 2.3, 3.8], "bonds_at_the_saddle": "Si–F 1.73 Å", "log10_prefactor": 12.5}, {"step": "SiF4* → SiF4(g)", "times": "5/4", "rev-vdW-DF2": [0.22, 0.22, 12.9, 13.1, 13.1], "r²SCAN+rVV10": [0.28, 0.28, 12.4, 12.7, 12.9], "optB88-vdW": [0.3, 0.3, 12.1, 12.4, 12.7], "RPBE": [-0.09, 0.0, 13.0, 13.1, 13.1], "log10_prefactor": 15.0}, {"step": "Mo* → Mo(s)", "reaction_energy_eV": {"rev-vdW-DF2": -1.62, "r²SCAN+rVV10": -1.6, "optB88-vdW": -1.6, "RPBE": -1.41}}]}, {"dose": "SiH2I2", "sum": "Mo(s) + 13/2 SiH2I2(g) → MoSi2(s) + 13/4 SiI4(g) + 13/2 H2(g) + 5/4 Si*", "steps": [{"step": "SiH2I2(g) → SiH2I2*", "times": "13/2", "rev-vdW-DF2": [-2.07, 0.0, 4.7, 4.6, 4.6], "r²SCAN+rVV10": [-2.1, 0.0, 4.7, 4.6, 4.6], "optB88-vdW": [-1.99, 0.0, 4.7, 4.6, 4.6], "RPBE": [-0.53, 0.0, 4.7, 4.3, 3.8]}, {"step": "SiH2I2* → SiHI2* + H*, with no saddle by assumption", "times": "13/2", "note": "Many starts of SiH2I2* fell apart as they relaxed on the learned potential PET-MAD, so the simulation lets it split and rejoin with no saddle, beside any path that has one. DFT didn't test that.", "reaction_energy_eV": {"rev-vdW-DF2": -0.4, "r²SCAN+rVV10": -0.47, "optB88-vdW": -0.44, "RPBE": -0.8}}, {"step": "SiHI2* → SiI2* + H*", "times": "13/2", "rev-vdW-DF2": [-0.18, 0.65, 6.6, 7.8, 8.6], "r²SCAN+rVV10": [-0.18, 0.69, 6.2, 7.5, 8.4], "optB88-vdW": [-0.18, 0.65, 6.7, 7.9, 8.7], "RPBE": [-0.16, 0.68, 6.3, 7.6, 8.4], "bonds_at_the_saddle": "Si–H 2.77 Å", "log10_prefactor": 13.6}, {"step": "SiI2* → SiI* + I*", "times": "13/4", "rev-vdW-DF2": [-0.65, 0.3, 9.2, 9.8, 10.2], "r²SCAN+rVV10": [-0.7, 0.34, 8.8, 9.5, 9.9], "optB88-vdW": [-0.6, 0.32, 9.0, 9.6, 10.0], "RPBE": [-0.59, 0.31, 9.1, 9.7, 10.1], "bonds_at_the_saddle": "Si–I 2.77 Å", "log10_prefactor": 12.4}, {"step": "SiI* → Si* + I*", "times": "13/4", "rev-vdW-DF2": [-0.4, 0.46, 7.7, 8.6, 9.2], "r²SCAN+rVV10": [-0.39, 0.61, 6.1, 7.3, 8.1], "optB88-vdW": [-0.33, 0.43, 8.1, 8.9, 9.4], "RPBE": [-0.23, 0.66, 5.6, 6.8, 7.7], "bonds_at_the_saddle": "Si–I 4.07 Å", "log10_prefactor": 12.6}, {"step": "SiI2* + I* → SiI3*", "times": "13/4", "rev-vdW-DF2": [0.9, 0.94, 2.9, 4.6, 5.9], "r²SCAN+rVV10": [1.15, 1.23, -0.2, 2.1, 3.7], "optB88-vdW": [0.99, 1.05, 1.7, 3.7, 5.0], "RPBE": [1.3, 1.36, -1.6, 0.9, 2.7], "bonds_at_the_saddle": "Si–I 2.98 Å", "log10_prefactor": 12.9}, {"step": "SiI3* + I* → SiI4*, with no saddle by assumption", "times": "13/4", "note": "Many starts of SiI4* fell apart as they relaxed on the learned potential PET-MAD, so the simulation lets it split and rejoin with no saddle, beside any path that has one. DFT didn't test that.", "reaction_energy_eV": {"rev-vdW-DF2": 0.57, "r²SCAN+rVV10": 0.5, "optB88-vdW": 0.55, "RPBE": 0.38}}, {"step": "SiI4* → SiI4(g)", "times": "13/4", "rev-vdW-DF2": [2.72, 2.72, -10.9, -6.0, -2.6], "r²SCAN+rVV10": [2.64, 2.64, -10.1, -5.3, -2.1], "optB88-vdW": [2.67, 2.67, -10.4, -5.6, -2.3], "RPBE": [0.74, 0.74, 10.2, 11.4, 12.2], "log10_prefactor": 17.9}, {"step": "5/3 Mo(s) + Si* → 1/3 Mo5Si3(s)", "times": "3/5", "reaction_energy_eV": {"rev-vdW-DF2": -1.21, "r²SCAN+rVV10": -1.34, "optB88-vdW": -1.14, "RPBE": -1.21}}, {"step": "1/7 Mo5Si3(s) + Si* → 5/7 MoSi2(s)", "times": "7/5", "reaction_energy_eV": {"rev-vdW-DF2": -0.76, "r²SCAN+rVV10": -0.83, "optB88-vdW": -0.7, "RPBE": -0.74}}, {"step": "2 H* → H2*", "times": "13/2", "note": "Its top is the highest of several saddles.", "rev-vdW-DF2": [1.01, 1.18, 2.1, 4.3, 6.0], "r²SCAN+rVV10": [1.17, 1.29, 0.9, 3.4, 5.2], "optB88-vdW": [0.96, 1.14, 2.5, 4.7, 6.3], "RPBE": [0.86, 1.11, 2.8, 5.0, 6.5], "bonds_at_the_saddle": "H–H 0.76 Å", "log10_prefactor": 14.8}, {"step": "H2* → H2(g)", "times": "13/2", "rev-vdW-DF2": [0.06, 0.06, 11.4, 11.4, 11.3], "r²SCAN+rVV10": [0.05, 0.05, 11.5, 11.4, 11.4], "optB88-vdW": [0.07, 0.07, 11.3, 11.2, 11.2], "RPBE": [-0.01, 0.0, 12.2, 12.0, 11.8], "log10_prefactor": 11.9}]}]}, "competing_reactions": {"fastest_steps_of_each_reactant_and_ligand": {"MoF5*": [{"step": "MoF5* → MoF4* + F*", "values": "as above"}, {"step": "MoF5* + SiI3* → MoF4* + SiFI3*", "rev-vdW-DF2": [1.01, 1.01, 3.1, 5.0, 6.4], "r²SCAN+rVV10": [0.94, 1.17, 1.3, 3.5, 5.0], "optB88-vdW": [0.88, 0.93, 3.9, 5.6, 6.8], "RPBE": [0.19, 0.64, 7.0, 8.1, 9.0], "bonds_at_the_saddle": "Mo–F 2.03 Å, F–Si 2.28 Å", "log10_prefactor": 13.9}, {"step": "MoF5* + Si* → MoF4* + SiF*", "rev-vdW-DF2": [-0.66, 0.2, 2.6, 4.2], "r²SCAN+rVV10": [-0.56, 1.54, -2.7, 0.2, 2.2], "optB88-vdW": [-0.71, 1.2, 1.0, 3.2, 4.8], "RPBE": [-0.8, 1.17, 1.3, 3.4, 5.0], "bonds_at_the_saddle": "Mo–F 2.08 Å, F–Si 2.16 Å", "log10_prefactor": 13.8}, {"step": "MoF5* → MoF5(g)", "rev-vdW-DF2": [2.6, 2.6, -7.8, -3.1, 0.1], "r²SCAN+rVV10": [2.86, 2.86, -10.6, -5.4, -1.9], "optB88-vdW": [2.7, 2.7, -8.9, -4.0, -0.7], "RPBE": [1.17, 1.17, 7.4, 9.4, 10.8], "log10_prefactor": 19.7}], "SiH2I2*": [{"step": "SiH2I2* → SiHI2* + H*, with no saddle by assumption", "values": "as above"}, {"step": "SiH2I2* → SiH2I* + I*", "rev-vdW-DF2": [-0.87, 0.44, 8.2, 9.1, 9.6], "r²SCAN+rVV10": [-0.95, 0.45, 8.2, 9.0, 9.6], "optB88-vdW": [-0.92, 0.46, 8.0, 8.9, 9.5], "RPBE": [-1.18, 0.43, 8.4, 9.2, 9.7], "bonds_at_the_saddle": "Si–I 3.46 Å", "log10_prefactor": 13.0}, {"step": "SiH2I2* → SiHI2* + H*", "note": "In DFT further bonds parted beyond its top.", "rev-vdW-DF2": [-0.4, 0.85, 5.2, 6.6, 7.6], "r²SCAN+rVV10": [-0.47, 0.97, 3.9, 5.6, 6.7], "optB88-vdW": [-0.44, 0.89, 4.7, 6.2, 7.3], "RPBE": [-0.8, 0.88, 4.9, 6.3, 7.4], "bonds_at_the_saddle": "Si–H 1.99 Å", "log10_prefactor": 14.1}, {"step": "SiH2I2* → SiH2I2(g)", "rev-vdW-DF2": [2.07, 2.07, -3.8, -0.1, 2.4], "r²SCAN+rVV10": [2.1, 2.1, -4.2, -0.4, 2.2], "optB88-vdW": [1.99, 1.99, -2.9, 0.6, 3.0], "RPBE": [0.53, 0.53, 12.6, 13.1, 13.1], "log10_prefactor": 18.1}]}, "the_precursor_alone": {"about": "One dose and purge of the precursor on the clean face at 400 °C, in rev-vdW-DF2's simulation.", "gases_given_off_less_taken_up_per_nm2": {"MoF5(g)": -39, "MoF4(g)": 36, "SiF4(g)": 5.6, "MoF6(g)": 2.5}, "left_on_each_nm2": {"F*": 14}, "one_of_its_routes": "MoF5(g) → MoF4(g) + F*", "steps": [{"step": "MoF5(g) → MoF5*", "values": "as above"}, {"step": "MoF5* → MoF4* + F*", "values": "as above"}, {"step": "MoF4* → MoF4(g)", "rev-vdW-DF2": [2.6, 2.6, -7.7, -3.0, 0.2], "r²SCAN+rVV10": [2.52, 2.52, -6.9, -2.4, 0.7], "optB88-vdW": [2.64, 2.64, -8.1, -3.4, -0.1], "RPBE": [1.23, 1.23, 6.9, 9.0, 10.4], "log10_prefactor": 19.8}]}, "by_thermodynamics": {"about": "Each reactant's most favourable overall reaction by itself or with the film, whatever its rate, among the calculated solids and this network's gases, by rev-vdW-DF2's free energy at 300 °C.", "MoF5": {"reaction": "19/16 Mo5Si3(s) + MoF5(g) → 37/16 Mo3Si(s) + 5/4 SiF4(g)", "electronic energy, and free energy at 200, 300 and 400 °C with each gas at 1 bar, in eV": {"rev-vdW-DF2": [-4.81, -4.66, -4.64, -4.61], "r²SCAN+rVV10": [-5.09, -4.94, -4.91, -4.89], "optB88-vdW": [-4.86, -4.71, -4.69, -4.66], "RPBE": [-4.34, -4.19, -4.16, -4.13]}, "agreement": "The functionals agree on the sign at 300 °C, where they differ by up to 0.75 eV, or 16% of its mean size."}, "SiH2I2": {"reaction": "1/14 Mo5Si3(s) + SiH2I2(g) → 5/14 MoSi2(s) + 1/2 SiI4(g) + H2(g)", "electronic energy, and free energy at 200, 300 and 400 °C with each gas at 1 bar, in eV": {"rev-vdW-DF2": [-0.38, -0.55, -0.57, -0.6], "r²SCAN+rVV10": [-0.36, -0.52, -0.55, -0.58], "optB88-vdW": [-0.28, -0.44, -0.47, -0.5], "RPBE": [-0.21, -0.38, -0.4, -0.43]}, "agreement": "The functionals agree on the sign at 300 °C, where they differ by up to 0.17 eV, or 34% of its mean size."}}, "decomposition_in_the_gas": {"method": "Single points in Gaussian bases in our DFT code, on PBE0-D3(BJ) structures, for the single steps that a search with the learned potential OrbMol-v2 found likeliest. Saddles have transition-state theory's rates, and bonds that break without one a ceiling, from rejoining at every collision. The rates are for 10 Pa of the vapour in 100 Pa of N2, and are forward ones alone, so less is lost where the products rejoin. Surfaces, chains and routes of several steps aren't counted, and can be far faster. Against 5 measured rates of silanes' and aluminium alkyls' eliminations at high pressure, the rates were off by a mean factor of 18.1 in ωB97M-V, 19.8 in PBE0-D3(BJ) and 86.0 in r²SCAN-D4. As free-energy barriers, in ωB97M-V, 8 differences between them of over 0.2 eV (0.68 on average) were 29% off, and 100% had the right sign. So ωB97M-V missed our pass mark (tenfold, with differences under 50% off and 85% right in sign). No transition metal's rate was checked, nor the slowing at low pressure. These rates aren't in the simulation.", "MoF5": {"fastest_at_400_°C": "MoF5 → MoF4 + F", "log10 of a ceiling on the calculated channels' forward rate per second at 200, 300 and 400 °C": {"ωB97M-V": [-25.5, -18.1, -12.9], "PBE0-D3(BJ)": [-25.1, -17.8, -12.7], "r²SCAN-D4": [-29.7, -21.5, -15.8], "ωB97M(2)": [-26.7, -18.9, -13.6], "CCSD(T)": [-25.3, -17.9, -12.8]}, "notes_on_the_results": {"doubts": ["The splitting of Mo2F10 or Mo3F15 isn't counted as decomposition. In ωB97M-V, 0.483% of the formula units in 10 Pa are single MoF5 at 100 °C, and 100% at 400 °C. The total lacks their reactions with each other, and the oligomers' own channels."]}}, "SiH2I2": {"fastest_at_400_°C": "SiH2I2 → SiHI + HI", "log10 of the calculated channels' forward rate per second at 200, 300 and 400 °C": {"ωB97M-V": [-13.2, -8.7, -5.7], "PBE0-D3(BJ)": [-14.2, -9.5, -6.2], "r²SCAN-D4": [-14.1, -9.3, -6.1], "ωB97M(2)": [-13.8, -9.3, -6.1], "CCSD(T)": [-13.5, -9.0, -5.8]}}}}, "simulated_growth": {"about": "Simulated every 25 °C. Growth is the metal's atoms a nm² in the last cycle, and counts from 0.15. It's unlimited, as in chemical vapour deposition, if it's over 30 or if a dose of the precursor by itself still deposits over a quarter as much after 200 to 1,900 s of it, on the shared steps, which lack any traps or routes that this cycle's add. That deposit may then still be changing, by tenfold or more. What one reactant deposits otherwise is named at about that share, and etching is a net loss of the metal. Such rates assume an endless supply of gas. Self-limited growth needn't be saturated, since the cycle may clear the residues that stop a reactant by itself. A window is where growth is self-limited, the metal's share of the deposit is within 9 at.% of the film's, the precursor doesn't go on depositing with its residues, and no foreign solid is named. One is named only if it's favoured at the end of every dose (in unlimited growth, of the precursor's), among the elements and the incomplete set of compounds, nearly all binary, that were calculated. The face also has to hold over one atom a nm² of each of its foreign elements, even if only in whole ligands, so a solid may be favoured within a window too. Of several, the one that gains most for each of its atoms is named, though another may be more stable. Where the cycles swing, and no solid passes that test in all of them, one that passes it in over half of them is named. All four functionals put every checked deposition from a halide, a carbonyl or RuO4 too far uphill, by about half of its enthalpy's mean size, so a lack of growth, or etching, may be false even where they agree.", "doubt": "Any metal from the precursor by itself grows at this compound face's rates, though it would soon cover the face, so such growth may be false. MoF4 leaves as fast as its vapour pressure in the model allows at 100 to 150 °C in rev-vdW-DF2; 200 to 275 °C in r²SCAN+rVV10; 150 to 225 °C in optB88-vdW. That rate is an upper bound, and the pressure can be several powers of ten off, so any etching, onset or end of growth there is unsure. Growth counts as self-limited at 300 to 650 °C in r²SCAN+rVV10, though it's unlimited at a lower temperature. Only thresholds tell the two apart, so it may still rise in step with the dose. In rev-vdW-DF2 at 250 to 400 °C a dose converts or removes nearly all of the main solid in the one layer within reach, so with a deeper reach it might go on. Near or below the simulated amounts of F*, DFT's layers rebuild the face or react, so their saturation is unsure, and a real face may go on reacting.", "rev-vdW-DF2": {"outcomes": {"50 to 175 °C": "no growth of Mo5Si3", "200 to 225 °C": "self-limited growth, off the film's composition", "250 to 650 °C": "self-limited growth, off the film's composition; a dose converts or removes nearly all of the main solid within reach, so the amounts may depend on that assumed depth"}, "°C": [100, 150, 200, 250, 300, 350, 400], "Mo in a cycle": [0, 0, 0.23, 0.5, 1.0, 3.2, 4.8], "Si in a cycle": [0, 0.008, 0.47, 1.0, 2.0, 6.3, 9.6], "Mo from the precursor alone": [0, 0, 0, 0, 0, 0, 0], "at_175_°C_where_the_cycles_give_no_growth": {"left_on_each_nm2": {"Si*": 14, "MoF*": 5.3, "H*": 0.074}, "most_limiting_step": "MoF* → Mo* + F*, in the dose and purge of SiH2I2. Its barrier on the bare face is 1.42 eV. Made ten times faster both ways, it raises the growth a few cycles later from 0.035 to 0.34, the most of 33 tried that pile up no residue. Over the last 20 of 200 more cycles the mean growth is 0.34 with that haste, and 0.035 without. It makes a bare adatom, which real growth may not need."}}, "r²SCAN+rVV10": {"outcomes": {"50 °C": "no growth of Mo5Si3, with solid MoI2 favoured", "75 to 200 °C": "no growth of Mo5Si3", "225 to 250 °C": "unlimited growth, off the film's composition", "275 °C": "unlimited growth, off the film's composition; a dose converts or removes nearly all of the main solid within reach, so the amounts may depend on that assumed depth", "300 to 650 °C": "self-limited growth, off the film's composition; a dose converts or removes nearly all of the main solid within reach, so the amounts may depend on that assumed depth"}, "°C": [100, 150, 200, 250, 300, 350, 400], "Mo in a cycle": [0, 0, 0.08, 2.1, 1.2, 1.1, 1.2], "Si in a cycle": [0, 0, 0.16, 4.2, 2.3, 2.2, 2.5], "Mo from the precursor alone": [0, 0, 0.025, 0.64, 0, 0, 0], "at_200_°C_where_the_cycles_give_no_growth": {"left_on_each_nm2": {"Si*": 12, "MoF*": 5.2, "H*": 0.16, "I*": 0.14}, "most_limiting_step": "MoF* → Mo* + F*, in the dose and purge of SiH2I2. Its barrier on the bare face is 1.46 eV. Made ten times faster both ways, it raises the growth a few cycles later from 0.08 to 0.76, the most of 32 tried that pile up no residue. Over the last 20 of 200 more cycles the mean growth is 0.76 with that haste, and 0.08 without. It makes a bare adatom, which real growth may not need."}}, "optB88-vdW": {"outcomes": {"50 to 175 °C": "no growth of Mo5Si3", "200 °C": "self-limited growth, off the film's composition", "225 to 650 °C": "self-limited growth, off the film's composition; a dose converts or removes nearly all of the main solid within reach, so the amounts may depend on that assumed depth"}, "°C": [100, 150, 200, 250, 300, 350, 400], "Mo in a cycle": [0, 0, 0.27, 0.17, 0.34, 0.67, 2.3], "Si in a cycle": [0, 0.0095, 0.54, 0.33, 0.68, 1.3, 4.6], "Mo from the precursor alone": [0, 0, 0.06, 0, 0, 0, 0], "at_175_°C_where_the_cycles_give_no_growth": {"left_on_each_nm2": {"Si*": 14, "MoF*": 5.3, "I*": 0.086, "SiI*": 0.067}, "most_limiting_step": "MoF* → Mo* + F*, in the dose and purge of SiH2I2. Its barrier on the bare face is 1.41 eV. Made ten times faster both ways, it raises the growth a few cycles later from 0.041 to 0.4, the most of 36 tried that pile up no residue. Over the last 20 of 200 more cycles the mean growth is 0.4 with that haste, and 0.041 without. It makes a bare adatom, which real growth may not need."}}, "RPBE": {"outcomes": {"50 to 225 °C": "no growth of Mo5Si3", "250 to 450 °C": "no growth of Mo5Si3; a dose converts or removes nearly all of the main solid within reach, so the amounts may depend on that assumed depth", "475 to 650 °C": "etching; a dose converts or removes nearly all of the main solid within reach, so the amounts may depend on that assumed depth"}, "°C": [100, 150, 200, 250, 300, 350, 400], "Mo in a cycle": [0, 0, 0, 0, 0, 0.0084, 0.026], "Si in a cycle": [0, 0, 0, 0, 0, 0.017, 0.052], "Mo from the precursor alone": [0, 0, 0, 0, 0, 0, 0], "where_the_layer_swings_from_cycle_to_cycle_so_that_the_last_ones'_mean_is_given": "400 to 425 °C", "at_400_°C_where_the_cycles_give_no_growth": {"left_on_each_nm2": {"Si*": 3.1, "I*": 1.3}}}, "rev-vdW-DF2, if every adsorbate crowds every other": {"50 to 300 °C": "no growth of Mo5Si3", "325 to 350 °C": "self-limited growth, off the film's composition", "375 to 650 °C": "self-limited growth, off the film's composition; a dose converts or removes nearly all of the main solid within reach, so the amounts may depend on that assumed depth"}, "rev-vdW-DF2, if a metal atom can join or leave the film with one halogen, as at a kink": {"50 to 100 °C": "self-limited growth, off the film's composition", "125 to 350 °C": "self-limited growth, off the film's composition; a dose converts or removes nearly all of the main solid within reach, so the amounts may depend on that assumed depth", "375 to 650 °C": "etching; a dose converts or removes nearly all of the main solid within reach, so the amounts may depend on that assumed depth"}}, "one_simulated_cycle": {"about": "Cycle 3 of rev-vdW-DF2's simulation at 300 °C, on each nm². Only the largest amounts are given.", "doses": [{"dose": "MoF5", "gases_given_off_less_taken_up": {"MoF5(g)": -100, "MoF4(g)": 99, "SiF4(g)": 21, "SiF2(g)": 3.0, "MoF6(g)": 2.5}, "left_after_its_purge": {"F*": 12}, "change_in_solids": {"Mo(s)": 6.0, "MoSi2(s)": -5.0, "Mo3Si(s)": 0.023}}, {"dose": "SiH2I2", "gases_given_off_less_taken_up": {"SiH2I2(g)": -9700, "H2(g)": 9700, "SiI2(g)": 9600, "SiI4(g)": 30, "SiF4(g)": 1.2, "SiHF3(g)": 1.2, "SiF2(g)": 0.97}, "left_after_its_purge": {"Si*": 14}, "change_in_solids": {"MoSi2(s)": 6.0, "Mo(s)": -6.0, "Mo3Si(s)": -0.023}}]}, "simulated_window_up_to_400_°C": {"rev-vdW-DF2": "none", "r²SCAN+rVV10": "none", "optB88-vdW": "none", "RPBE": "none", "agreement": "No functional has one.", "rev-vdW-DF2, if every adsorbate crowds every other": "none", "rev-vdW-DF2, if a metal atom can join or leave the film with one halogen, as at a kink": "none", "self-limited growth, without the window's other conditions": {"rev-vdW-DF2": "200 to 400 °C", "r²SCAN+rVV10": "300 to 400 °C", "optB88-vdW": "200 to 400 °C", "RPBE": "none"}}}